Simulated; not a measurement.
{"formula": "GaSe", "space_group": "P6_3mc", "property": "self-trapping of a carrier as a small polaron", "of": {"carrier": "hole"}, "method": {"name": "r²SCAN+rVV10 supercell at one k-point, searched from several distortions in PBEsol, with the carrier's self-interaction avoided by taking its energy from an orbital of the distorted, neutral cell and its forces from a run with a twentieth of it", "program": "VASP 6.6.1, with our DFT code for the permittivities", "known_error": "In 34 cases in oxides and halides, of which only three were free holes, it agreed with measurement on whether a carrier traps itself."}, "notes": ["Only a few of the crystal's bonds and sites were distorted, so a trap elsewhere isn't ruled out.", "The remaining notes are on the crystal's structure and ground state.", "The gap in r²SCAN+rVV10 is typically 20 to 30% too narrow, by our tests."], "values": {"trapping_energy_eV": 0.0}, "structure": {"cell": {"a": 3.755, "c": 32.175}, "sites": [["Ga", "2a", 0, 0, 0], ["Ga", "2a", 0, 0, 0.0756], ["Ga", "2b", "1/3", "2/3", 0.2496], ["Ga", "2b", "1/3", "2/3", 0.3252], ["Se", "2a", 0, 0, 0.2137], ["Se", "2a", 0, 0, 0.3612], ["Se", "2b", "1/3", "2/3", 0.464], ["Se", "2b", "1/3", "2/3", 0.6116]], "relaxed_in": "r²SCAN+rVV10", "starting_structure": "a measured one from the Crystallography Open Database"}, "ground_state": {"method": "r²SCAN+rVV10", "program": "our DFT code", "energy_above_hull_meV_per_atom": 0, "magnetic_order": "none"}, "notes_on_the_results": {"notes": ["The supercell has 144 atoms, and its images lie 11.3 Å apart. In that cell, at one mean-value k-point, away from Γ, VASP relaxed six starting distortions with PBEsol, in which none bound the hole, and then the likeliest of them with r²SCAN+rVV10. In r²SCAN+rVV10, at that k-point, the undistorted cell's highest filled orbital is 64% on Se and 36% on Ga, counting only what lies within spheres about the atoms.", "No self-trapped hole was found. From the likeliest starting structure it spread too far to count as localised in both functionals, even when the forces that it exerts on the atoms were artificially increased. So the trapping energy is given as 0. A large polaron, wider than the cell, isn't ruled out.", "A starting distortion around a single atom was calculated for Se, and for no other element. A lower state may have been missed, since the starting structures covered three of the four sites of Se and none of the four sites of Ga."]}, "run_times": {"this_property": ["Our DFT code, r²SCAN single point, 2 runs (16 atoms): 11 s (36 k-points) and 18 s (200 k-points) on 4 vCPUs (AMD EPYC).", "Our DFT code, r²SCAN single point with band energies, 2 runs (16 atoms, 36 k-points): 21 s (bands at 42 k-points) and 29 s (bands at 3 k-points) on 4 vCPUs.", "Our DFT code, r²SCAN DFPT Γ-point phonons, permittivity and Born charges with their ground state (16 atoms, 64 k-points, 288-point k-mesh for the density and further k-points of its own for the field's response): 3.0 min on 16 vCPUs (AMD EPYC)."]}}